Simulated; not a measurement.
{"step": "CHCHO* → CHCO* + H*", "face": "Rh(100)", "about": "Part of a network of reactions for the thermal atomic layer deposition of Rh on itself. The slab was cut from the crystal at rev-vdW-DF2's lattice (a = 3.811 Å), and is 7.6 Å thick, with its lowest 60% of atoms held. In rev-vdW-DF2 its surface energy is 14% above that of the lowest face that was tried, (111). In rev-vdW-DF2's tests of this slab with Cl, CO and an adatom, a finer k-mesh than the energies' moved an energy of adsorption by up to 0.01 eV (0.6%), a wider cell (where the site was the same) by 0.007 eV (0.4%), and more held layers by 0.02 eV (1.1%), where the percentages are of those energies' mean size.", "method": "Plane-wave PAW DFT in our DFT code. rev-vdW-DF2 made the structures and vibrations, from starts that learned potentials proposed, and r²SCAN+rVV10, optB88-vdW and RPBE are single points on those structures. optB88-vdW is close kin to rev-vdW-DF2, so their agreement shows little, and RPBE has no dispersion, so it binds large fragments too weakly. A star marks what is adsorbed. Each fragment is alone in its cell on a clean face, where a film that grows is crowded and rough. Energies are electronic, with no zero-point energy unless they say so. The slab is Rh80, with its lowest 48 atoms held, in a cell of 1.16 nm² by 25 Å, with a dipole correction. Its k-mesh is 2×2 shifted for structures and 3×3 for energies, which are extrapolated from a Gaussian smearing of 0.2 eV. Each energy had a search for lower electronic states. rev-vdW-DF2's also tested for a magnet, and the other methods have spin only where it found one. Wavenumbers are with the slab held still, so by the reduced mass the stretch of a bond to one of its atoms is too low, by up to about half where that atom is much the lighter. Reactants and products are each at their lowest found, and apart, from runs that aren't among those timed here. Atoms count as bonded within 1.22 times the sum of their covalent radii plus 0.1 Å, and hollows of different stacking aren't told apart.", "search": "The learned potential PET-MAD began 18 scans and 40 guesses with the bonds half made, and refined the lowest, which it also tried at 24 other places. Another learned potential climbed from 32 copies of the lowest tops. DFT tried 2 of the lowest paths, and a lower one may exist. Moves between sites and conformers are taken to be faster than the step. One calculator jumped between all these structures, which is the likely cause of any warning on its trajectory's energy.", "known_errors": ["Against 15 barriers of small molecules on Ru, Rh, Ir and NiAl, derived from measurements (three are those of functionals that match molecular beams, one of them RPBE), the mean absolute error was 0.41 eV (46% of the mean size) in rev-vdW-DF2, 0.50 (55%) in r²SCAN+rVV10, 0.35 (39%) in optB88-vdW and 0.16 (18%) in RPBE. On average rev-vdW-DF2 put the 7 from the gas 0.56 eV (77%) too low, the 5 splittings on the surface 0.29 eV (31%) too low and the 3 recombinations 0.28 eV (22%) too high. In rev-vdW-DF2, 29 differences between them of over 0.2 eV (0.87 on average) were 58% off, and 86% had the right sign. So rev-vdW-DF2 missed our pass mark (0.2 eV and 25%, with differences under 50% off and 85% right in sign). RPBE met it. Trends between faces are barely tested. No measured case had a halogen, a precursor or a large ligand, or was on Mo or a silicide.", "A random 162 steps were searched again on PET-MAD alone, about three times as hard and from another seed. In rev-vdW-DF2 its top was over 0.1 eV lower (about 14% of a typical barrier) in 24, and that much higher in 11. Only 10 of the lower ones were converged saddles that lead to the products, and those were at most 0.5 eV lower.", "As a test of the program alone, VASP made r²SCAN+rVV10 single points on the same structures for 1099 steps of smaller fragments without spin. Its barriers differed from our DFT code's by a mean 0.004 eV (0.6% of their mean size), and by at most 0.03."], "outcome": "The top is a saddle that was converged on DFT's forces, with a negative curvature along its mode. DFT relaxations from its two sides gave the structures before and after it. Those could stop at 0.05 eV/Å, so either may be a shelf and no true minimum.", "top_above_the_reactants_eV": {"rev-vdW-DF2": 0.63, "r²SCAN+rVV10": 0.67, "optB88-vdW": 0.72, "RPBE": 0.58, "range": "0.14 eV, 22% of their mean size (0.09 eV without RPBE)"}, "reaction_energy_eV": {"rev-vdW-DF2": -0.13, "r²SCAN+rVV10": -0.09, "optB88-vdW": -0.07, "RPBE": -0.27, "range": "0.20 eV, 143% of their mean size (0.06 eV without RPBE)", "signs": "agree"}, "rates": {"about": "By transition-state theory, at kT/h over the highest in free energy of the top and the two sides, with no tunnelling, diffusion or count of equivalent paths. Where two fragments meet, a constant is per site, and is to be multiplied by both coverages. The adsorbate's atoms vibrate harmonically on a rigid slab, with imaginary modes and those under 50 cm⁻¹ raised to that, which understates the entropy of what is loosely bound.", "°C": [200, 300, 400], "forward": {"rev-vdW-DF2_zero_point_change_to_the_top_eV": -0.17, "rev-vdW-DF2_prefactor_over_the_top_at_300_°C_per_s": "8.4e+12", "log10_rate_constant_per_s": {"rev-vdW-DF2": [7.9, 8.8, 9.5], "r²SCAN+rVV10": [7.5, 8.5, 9.2], "optB88-vdW": [7.0, 8.1, 8.9], "RPBE": [8.5, 9.3, 9.9], "range": [1.5, 1.2, 1.0], "range_without_RPBE": [0.9, 0.7, 0.6]}}, "backward": {"rev-vdW-DF2_zero_point_change_to_the_top_eV": 0.02, "rev-vdW-DF2_prefactor_over_the_top_at_300_°C_per_s": "1.1e+12", "log10_rate_constant_per_s": {"rev-vdW-DF2": [3.7, 5.2, 6.2], "r²SCAN+rVV10": [3.8, 5.2, 6.2], "optB88-vdW": [3.5, 5.0, 6.0], "RPBE": [2.8, 4.4, 5.6], "range": [1.0, 0.8, 0.6], "range_without_RPBE": [0.3, 0.2, 0.2]}}}, "in_rev-vdW-DF2": {"apart": {"CHCHO*": "C to 2 Rh; C to 1 Rh; O to 2 Rh", "CHCO*": "C to 2 Rh (×2)", "H*": "H to 2 Rh"}, "along_the_path": {"before": {"eV_against_the_top_on_the_structures_mesh": -0.06, "parting_C3–H4_Å": 1.18, "bonded": "C to 2 Rh (×2); H to 1 Rh; O to 1 Rh"}, "top": {"eV_against_the_top_on_the_structures_mesh": 0.0, "parting_C3–H4_Å": 1.44, "bonded": "C to 2 Rh (×2); H to 1 Rh; O to 1 Rh"}, "after": {"eV_against_the_top_on_the_structures_mesh": -0.7, "parting_C3–H4_Å": 2.91, "bonded": "C to 2 Rh (×2); H to 2 Rh; O to 1 Rh"}}, "at_the_top": {"bonds_to_the_slab_Å": {"C1–Rh(s)": [2.02, 2.05], "C3–Rh(s)": [2.15, 2.17], "H4–Rh(s)": [1.65], "O5–Rh(s)": [2.13]}, "own_bonds_Å": {"C1–H2": 1.1, "C1–C3": 1.46, "C3–O5": 1.28}, "bader_charge_e": -0.53, "bader_charges_e": {"C1": -0.22, "H2": 0.08, "C3": 0.6, "H4": 0.0, "O5": -0.99}, "work_function_eV": {"clean": 5.37, "with_it": 5.37}, "d_band_centre_of_the_bonded_atoms_when_clean_eV": -1.69, "largest_move_of_a_slab_atom_Å": 0.18, "wavenumbers_cm-1": "555i 176 217 279 335 428 550 628 663 675 963 1025 1338 1755 2963", "structure_Å": "C1 0.00 0.00 1.51; H2 -0.05 -0.56 2.46; C3 -0.06 1.46 1.57; H4 1.24 2.06 1.76; O5 -0.93 2.17 2.18; Rh(s) -1.36 -0.56 0.08; Rh(s) 1.31 -0.57 0.08; Rh(s) -1.50 2.21 0.12; Rh(s) 1.36 2.16 0.11"}}, "run_times": ["a search for a fragment's poses with the learned potential PET-MAD (85 atoms): 541 s on 16 vCPUs (AMD EPYC).", "a search for a step's saddles with the learned potential PET-MAD (85 atoms): 655 s on 16 vCPUs (AMD EPYC).", "rev-vdW-DF2 search for a saddle and its ends in our DFT code, with the learned potential PET-MAD choosing the steps (85 atoms): 648 s on 16 vCPUs (AMD EPYC).", "rev-vdW-DF2 relaxation of a slab in our DFT code (80 atoms): 67 s on 16 vCPUs (Intel Xeon).", "rev-vdW-DF2 single point on a slab in our DFT code, with a search for lower electronic states, 3 runs (80 to 85 atoms): 36 to 803 s each on 16 vCPUs (AMD EPYC, Intel Xeon).", "r²SCAN+rVV10 single point on a slab in our DFT code, with a search for lower electronic states, 2 runs (80 to 85 atoms): 157 to 191 s each on 16 vCPUs (AMD EPYC).", "optB88-vdW single point on a slab in our DFT code, with a search for lower electronic states, 2 runs (80 to 85 atoms): 106 to 129 s each on 16 vCPUs (AMD EPYC, Intel Xeon).", "RPBE single point on a slab in our DFT code, with a search for lower electronic states, 2 runs (80 to 85 atoms): 57 to 153 s each on 16 vCPUs (AMD EPYC, Intel Xeon).", "searches for saddles and their ends with a learned potential, and not DFT (85 atoms): 17 s on one shared H100.", "rev-vdW-DF2 force constants of an adsorbate by finite differences in our DFT code (85 atoms): 902 s on 16 vCPUs (Intel Xeon)."]}